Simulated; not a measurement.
{"formula": "Cu2HgSnSe2S2", "space_group": "Fmm2", "property": "piezoelectric response", "method": {"name": "r²SCAN, from the Berry phases and stresses of strained cells, the Born charges and the vibrations at Γ, at 0 K", "program": "dft", "known_error": "In our tests of r²SCAN on three crystals like wurtzite, d₃₃ was 2 to 20% from the measured one, and a soft crystal's coefficients, or those whose electrons' and atoms' parts largely cancel, can be much further off."}, "notes": ["The coefficients are the independent ones of one domain, in Voigt's notation, with x along a and y in the plane of a and b. e is for a held strain, and d for a free crystal.", "The values leave out spin–orbit coupling.", "The remaining notes are on the crystal's structure and ground state.", "r²SCAN puts Cu's and Ag's filled d levels too high, so such a compound's gap is typically 0.6 to 1.1 eV too narrow, and can close."], "caution": "Some of these results are doubtful; see the notes after them.", "structure": {"cell": {"a": 8.085, "b": 8.092, "c": 11.226}, "sites": [["Cu", "8b", 0.25, 0.25, 0], ["Hg", "4a", 0, 0, 0.2313], ["Sn", "4a", 0, 0, 0.7334], ["Se", "8c", 0, 0.2435, 0.8793], ["S", "8d", 0.2387, 0, 0.5965]], "relaxed_in": "r²SCAN", "starting_structure": "a calculated one from the Open Quantum Materials Database"}, "values": {"largest_longitudinal_e_C_per_m2": null, "largest_longitudinal_d_pC_per_N": null, "largest_shear_d_pC_per_N": null, "size_of_hydrostatic_d_pC_per_N": null, "largest_longitudinal_g_mV_m_per_N": null, "largest_thickness_coupling_k2_percent": null, "largest_shear_thickness_coupling_k2_percent": null, "largest_clamped_film_e31f_C_per_m2": null, "largest_harvesting_figure_GPa": null, "e_C_per_m2": null, "d_pC_per_N": null}, "ground_state": {"method": "r²SCAN", "program": "dft", "energy_above_hull_meV_per_atom": 25, "magnetic_order": "none"}, "notes_on_the_results": {"notes": ["The numbers that follow are only as calculated, and are too unsure to count as results. In r²SCAN the gap is only 0.07 eV, under our limit of 0.1 eV, below which the response to a field may not be converged.", "Piezoelectric stress coefficients, with x along a and y in the plane of a and b: e₁₅ = −0.55, e₂₄ = 0.31, e₃₁ = −0.07, e₃₂ = 0.39 and e₃₃ = 0.13 C/m². Strain coefficients, for a free crystal, as calculated but too unsure to count: d₁₅ = −19.3, d₂₄ = 10.2, d₃₁ = −2.5, d₃₂ = 4.0 and d₃₃ = 0.6 pC/N.", "Elastic constants, with the atoms free and no field: C₁₁ = 100, C₁₂ = 35.1, C₁₃ = 56.4, C₂₂ = 111, C₂₃ = 55.1, C₃₃ = 83.9, C₄₄ = 30.8, C₅₅ = 28.3 and C₆₆ = 13.6 GPa.", "The longitudinal e is largest in size along (x, y, z) = (0.84, 0.00, 0.55), at −0.43 C/m². Of that, +0.79 comes from the electrons with the atoms held, and −1.22 from the atoms' shifts.", "A plate's most nearly longitudinal thickness vibration has a coupling k² of up to 0.8%, with the plate's normal along (x, y, z) = (0.00, 0.75, 0.66). Along it, the static permittivity with the cell held is 21.8, and the stiffness against stretching is 109 GPa. A shear thickness vibration's k² is up to 4.6%, with the normal along a. Its motion is along (x, y, z) = (0.00, 0.00, 1.00), with an e of 0.55 C/m² in size and a stiffness at zero field of 28.3 GPa. The static permittivity along that normal is 24.9.", "In a film that its substrate holds in the plane, the transverse coefficient e₃₁,f, which is the charge on its faces for a stretch in the plane, is up to 0.62 C/m² in size, with the film's normal along (x, y, z) = (0.79, 0.00, 0.62). With that normal, e₃₁,f is +0.62 C/m² for a stretch along (x, y, z) = (−0.62, 0.00, 0.79), against +0.44 for one across that. Of the +0.62, −0.69 comes from the electrons with the atoms held, and +1.31 from the atoms' shifts. The harvesting figure e₃₁,f²/ε is up to 1.9 GPa, with the normal along (x, y, z) = (0.78, 0.00, 0.63), where the film's relative permittivity is 23.4.", "In size, the largest longitudinal d is 8.3 pC/N, along (x, y, z) = (0.82, 0.00, 0.57). The largest voltage coefficient g of a plate with electrodes on its faces, which is d over the free crystal's permittivity, both along its normal, is 38.6 mV m/N, along (x, y, z) = (0.80, 0.00, 0.60). The largest shear coefficient of any cut is 19.3 pC/N in size, with the field along a, and the shear in a plane that contains the field. The hydrostatic coefficient, which is the polarisation that an equal pressure on all sides gives, is 2.2 pC/N in size. For a field along the polar axis, in whichever sense gives the larger result, the least of the three principal strain coefficients is −2.5 pC/N."]}, "run_times": {"this_property": ["r²SCAN DFPT Γ-point phonons, permittivity and Born charges with their ground state (8 atoms, 200 k-points, 14×14×14 k-mesh for the density and further k-points of its own for the field's response): 2.9 min on 16 vCPUs (AMD EPYC).", "r²SCAN single point with Berry-phase polarisation (8 atoms, 8×8×8 k-mesh): 2.2 min on 4 vCPUs (AMD EPYC).", "r²SCAN single point with Berry-phase polarisation, 6 runs (8 atoms, 8×8×8 k-mesh): 53 to 81 s each on 16 vCPUs (AMD EPYC), summing to 6.5 min.", "Together these used 2.6 vCPU-hours."]}}